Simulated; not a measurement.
{"formula": "Rb6HgO2", "space_group": "P-31m", "property": "band gap", "method": {"name": "HSE06, without phonons or spin–orbit coupling, but for the values that name the coupling", "program": "dft", "known_error": "In our tests HSE06 closed several narrow gaps, of up to 0.3 eV, and an optical one of 0.75 eV. A zero can also be false where the real crystal has a lower symmetry."}, "notes": ["The calculation keeps the crystal's symmetry, so it could miss a gap that needs orbitals or charges to order, or atoms to pair."], "structure": {"cell": {"a": 7.301, "c": 7.963}, "sites": [["Rb", "6k", 0.397, 0, 0.3033], ["Hg", "1a", 0, 0, 0], ["O", "2d", "1/3", "2/3", 0.5]], "relaxed_in": "r²SCAN+rVV10", "starting_structure": "a calculated one from the Alexandria database"}, "values": {"band_gap_eV": 0.0, "band_gap_with_spin_orbit_eV": 0.0}, "ground_state": {"method": "r²SCAN+rVV10", "program": "dft", "energy_above_hull_meV_per_atom": 54, "band_gap_eV": 0.0, "band_gap_with_spin_orbit_eV": 0.0, "magnetic_order": "none"}, "notes_on_the_results": {"notes": ["When HSE06 is made self-consistent with spin–orbit coupling, there is still no gap."]}, "run_times": {"this_property": ["HSE06 single point with band energies (9 atoms, 4×4×4 k-mesh, bands at 8 k-points): 27 s on 16 vCPUs (AMD EPYC).", "r²SCAN+SOC single point with band energies (9 atoms, 81 k-points, with a search for the band edges over many further k-points): 14 s on 16 vCPUs (Intel Xeon).", "HSE06+SOC single point with band energies (9 atoms, 4×4×4 k-mesh, bands at 3 k-points): 3.0 min on 32 vCPUs (Intel Xeon).", "r²SCAN single point, 2 runs (9 atoms): 7 s (48 k-points) and 26 s (7×7×7 k-mesh) on 4 vCPUs (Intel Xeon).", "r²SCAN single point with band energies (9 atoms, 150 k-points, bands at 106 k-points): 9 s on 16 vCPUs (Intel Xeon).", "Together these used 1.9 vCPU-hours."]}}